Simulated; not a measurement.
{"material": "monolayer ZrNCl on Sb(01-12)", "family": "contacts to monolayer semiconductors", "design": {"channel": "ZrNCl", "contact": "Sb", "face": "(01-12)"}, "system": "monolayer ZrNCl on Sb(01-12)", "channel": "ZrNCl", "contact": "Sb", "contact_structure": "arsenic type", "contact_face": "(01-12)", "method": "One unstrained sheet on a slab of the contact, relaxed in r²SCAN+rVV10 by our DFT code, with 0.1 eV of Gaussian smearing, from a structure that the learned potential PET-MAD had chosen and relaxed. The Fermi level and the electrostatic potential are from r²SCAN+rVV10 single points in our DFT code. The work of separation is from r²SCAN+rVV10 single points on the whole and its two parts, in our DFT code. The free sheet's HSE06 band edges, from our DFT code, with corrections for spin–orbit coupling and the k-mesh from r²SCAN+rVV10 in VASP 6.6.1 (our patched build), are placed by the electrostatic potential at the sheet's innermost atoms. The values are the cells' weighted mean. The sheet can shift the work function even of this contact's underside, so that is taken from a single point on each bare slab, with the contact's atoms left in place, in r²SCAN+rVV10 in our DFT code. The change in the vacuum level is counted from that bare underside too, so it includes any change that the sheet makes by moving the contact's top atoms.", "check_against_measurements": {"summary": "Against published spectra of 18 monolayers on clean conductors (such as those of Bruix et al.), hole barriers were 0.20 eV off (root mean square, and 0.64 at worst), and the change from one channel to another 0.13 eV off, while three monolayer transistors' electron barriers (Xing et al. and Liu et al.) were 0.16 to 0.63 eV under the calculated ones. The change from one contact to another is much less sure: in those spectra it was 0.23 eV off, no better than predicting no change (0.20), and in devices, mostly of thicker flakes that were calculated as one sheet, it was 0.34 eV off against 0.42, a gain that rests on one laboratory's series, with only 5 of 14 large calculated changes measured at half their size or more. One more measured contact gave no result, as its relaxation didn't settle. A later comparison, with one spectrum each of MoSSe, WSSe, PtTe₂, phosphorene, arsenene and PbI₂ (such as that of Sakano et al.), was worse: their hole barriers were 0.38 eV off (0.73 for phosphorene), and a change of channel 0.41 eV, against 0.73 for predicting none. Beyond those, only the dichalcogenides of Mo and W, PtSe₂, InSe and GaSe were compared. The other properties, the metallic compounds and most of the other contacts weren't.", "properties": {"electron barrier": {"bar": "missed, with an error of 0.23 eV in a change of contact in spectra, against 0.20 for predicting no change, though it met the bar in devices and, over all the spectra, for a change of channel", "least_change_taken_as_resolved": "0.45 eV"}, "hole barrier": {"bar": "missed, with an error of 0.23 eV in a change of contact in spectra, against 0.20 for predicting no change, though it met the bar in devices and, over all the spectra, for a change of channel", "least_change_taken_as_resolved": "0.45 eV"}}, "failed": {"a barrier's change between two contacts, against spectra": "an error in a change of 0.23 eV, against a bar of 0.40 and 0.20 for predicting no change, though it beat that against devices"}}, "limits": "This is an ideal, clean and static contact to an undoped sheet, unlike a metal that is evaporated straight onto one. The free sheet's edges are moved rigidly, which leaves out the contact's screening of the gap and the mixing of their states. Barriers read from transistors can be far lower. Only pure Fe, Co and Ni have spin, and no charge density wave is looked for, though a contact's free top layer can relax into one. A thin slab's work function and the change in its vacuum level swing with its thickness, and the sheet can settle differently on each slab. Here the two slabs' changes are 0.19 eV apart (4.6% of the work function).", "definitions": "The electron barrier is the sheet's conduction edge less the Fermi level, and the hole barrier the Fermi level less its valence edge. The spacing is between the two facing planes of atoms. The work of separation parts the two without letting either relax.", "free_sheet": {"structure": "β", "lattice_A": [3.604, 3.604], "ionisation_energy_eV": 7.379, "electron_affinity_eV": 4.498}, "values": {"electron_barrier_eV": 0.202, "hole_barrier_eV": 2.679, "work_function_of_slab_underside_eV": 4.173, "vacuum_level_change_on_adding_sheet_eV": 0.573, "rigid_work_of_separation_J_per_m2": 0.287, "spacing_between_outer_planes_A": 3.378}, "cells": [{"contact_thickness": "8 planes", "contact_strains": [0.0111, -0.0275], "area_A2": 134.96, "weight": 0.5, "values": {"electron_barrier_eV": 0.195, "hole_barrier_eV": 2.687, "work_function_of_slab_underside_eV": 4.073, "vacuum_level_change_on_adding_sheet_eV": 0.669, "rigid_work_of_separation_J_per_m2": 0.29, "spacing_between_outer_planes_A": 3.327}, "largest_force_eV_per_A": 0.019, "structure_from_learned_potential": {"cell_A": [[-1.802, 9.363, 0.0], [-14.415, 0.0, 0.0], [0.0, 0.0, 32.77]], "symbols": ["Zr", "Zr", "N", "N", "Cl", "Cl", "Zr", "Zr", "N", "N", "Cl", "Cl", "Zr", "Zr", "N", "N", "Cl", "Cl", "Zr", "Zr", "N", "N", "Cl", "Cl", "Zr", "Zr", "N", "N", "Cl", "Cl", "Zr", "Zr", "N", "N", "Cl", "Cl", "Zr", "Zr", "N", "N", "Cl", "Cl", "Zr", "Zr", "N", "N", "Cl", "Cl", "Zr", "Zr", "N", "N", "Cl", "Cl", "Zr", "Zr", "N", "N", "Cl", "Cl", "Zr", "Zr", "N", "N", "Cl", "Cl", "Zr", "Zr", "N", "N", "Cl", "Cl", "Sb", "Sb", "Sb", "Sb", "Sb", "Sb", "Sb", "Sb", "Sb", "Sb", "Sb", "Sb", "Sb", "Sb", "Sb", "Sb", "Sb", "Sb", "Sb", "Sb", "Sb", "Sb", "Sb", "Sb", "Sb", "Sb", "Sb", "Sb", "Sb", "Sb", "Sb", "Sb", "Sb", "Sb", "Sb", "Sb", "Sb", "Sb", "Sb", "Sb", "Sb", "Sb", "Sb", "Sb", "Sb", "Sb", "Sb", "Sb", "Sb", "Sb", "Sb", "Sb", "Sb", "Sb", "Sb", "Sb"], "positions_A": [[-18.449, 2.228, 23.969], [-16.649, 3.267, 21.358], [-18.45, 2.226, 21.787], [-16.648, 3.267, 23.51], [-18.453, 4.307, 25.77], [-18.451, 4.302, 19.52], [-20.251, 5.349, 23.969], [-18.451, 6.389, 21.359], [-20.252, 5.348, 21.787], [-18.45, 6.388, 23.51], [-20.254, 7.428, 25.77], [-20.255, 7.434, 19.522], [-22.053, 8.47, 23.969], [-20.251, 9.508, 21.357], [-22.054, 8.471, 21.786], [-20.251, 9.508, 23.51], [-22.056, 10.548, 25.77], [-22.058, 10.558, 19.513], [-14.846, 2.229, 23.968], [-13.044, 3.267, 21.356], [-14.846, 2.229, 21.786], [-13.044, 3.267, 23.508], [-14.849, 4.307, 25.769], [-14.851, 4.314, 19.51], [-16.648, 5.348, 23.969], [-14.849, 6.388, 21.358], [-16.649, 5.347, 21.787], [-14.847, 6.388, 23.509], [-16.65, 7.429, 25.77], [-16.647, 7.426, 19.51], [-18.448, 8.47, 23.969], [-16.649, 9.511, 21.355], [-18.448, 8.468, 21.788], [-16.648, 9.51, 23.509], [-18.452, 10.55, 25.77], [-18.448, 10.542, 19.514], [-11.242, 2.228, 23.968], [-9.442, 3.269, 21.357], [-11.241, 2.225, 21.787], [-9.441, 3.268, 23.509], [-11.245, 4.308, 25.769], [-11.241, 4.302, 19.52], [-13.044, 5.349, 23.968], [-11.242, 6.387, 21.357], [-13.045, 5.348, 21.786], [-11.242, 6.387, 23.509], [-13.047, 7.428, 25.769], [-13.047, 7.432, 19.52], [-14.846, 8.47, 23.968], [-13.046, 9.509, 21.358], [-14.847, 8.469, 21.785], [-13.044, 9.508, 23.51], [-14.848, 10.549, 25.769], [-14.85, 10.559, 19.512], [-7.639, 2.228, 23.969], [-5.839, 3.268, 21.358], [-7.64, 2.227, 21.786], [-5.837, 3.266, 23.51], [-7.642, 4.308, 25.77], [-7.64, 4.314, 19.511], [-9.44, 5.349, 23.969], [-7.639, 6.39, 21.356], [-9.44, 5.348, 21.787], [-7.638, 6.389, 23.51], [-9.444, 7.428, 25.77], [-9.442, 7.427, 19.511], [-11.242, 8.469, 23.969], [-9.442, 9.509, 21.357], [-11.242, 8.467, 21.787], [-9.442, 9.509, 23.51], [-11.246, 10.549, 25.77], [-11.24, 10.542, 19.513], [0.187, -0.074, 16.155], [-4.193, 1.263, 16.156], [-8.562, 2.604, 16.156], [-12.944, 3.937, 16.155], [-2.9, 5.279, 16.155], [-7.28, 6.613, 16.153], [-11.656, 7.955, 16.156], [-8.52, 9.221, 16.154], [-11.091, 1.203, 16.156], [-1.052, 2.533, 16.157], [-5.428, 3.873, 16.154], [-9.803, 5.212, 16.157], [-14.183, 6.547, 16.152], [-4.14, 7.89, 16.157], [-4.441, 7.966, 13.3], [-8.817, 9.304, 13.3], [-11.391, 1.279, 13.3], [-1.352, 2.616, 13.3], [-5.728, 3.954, 13.3], [-10.104, 5.291, 13.3], [-14.48, 6.629, 13.3], [-11.343, 7.873, 13.291], [-15.719, 9.21, 13.291], [-3.878, 1.185, 13.291], [-8.254, 2.523, 13.291], [-12.63, 3.86, 13.291], [-2.591, 5.198, 13.291], [-6.967, 6.535, 13.291], [-7.08, 6.57, 9.87], [-11.456, 7.908, 9.87], [-15.832, 9.245, 9.87], [-3.991, 1.22, 9.87], [-8.367, 2.558, 9.87], [-12.743, 3.895, 9.87], [-2.704, 5.232, 9.87], [-13.982, 6.477, 9.875], [-3.943, 7.814, 9.875], [-8.319, 9.152, 9.875], [-10.893, 1.127, 9.875], [-0.855, 2.464, 9.875], [-5.23, 3.802, 9.875], [-9.606, 5.139, 9.875], [-9.719, 5.174, 7.023], [-14.095, 6.511, 7.023], [-4.056, 7.849, 7.023], [-8.432, 9.186, 7.023], [-11.006, 1.161, 7.023], [-0.968, 2.499, 7.023], [-5.344, 3.836, 7.023], [-2.207, 5.08, 7.0], [-6.583, 6.418, 7.0], [-10.958, 7.755, 7.0], [-15.334, 9.093, 7.0], [-3.494, 1.068, 7.0], [-7.87, 2.405, 7.0], [-12.245, 3.743, 7.0]]}, "structure_after_dft": {"cell_A": [[-1.802, 9.363, 0.0], [-14.415, 0.0, 0.0], [0.0, 0.0, 32.77]], "symbols": ["Zr", "Zr", "N", "N", "Cl", "Cl", "Zr", "Zr", "N", "N", "Cl", "Cl", "Zr", "Zr", "N", "N", "Cl", "Cl", "Zr", "Zr", "N", "N", "Cl", "Cl", "Zr", "Zr", "N", "N", "Cl", "Cl", "Zr", "Zr", "N", "N", "Cl", "Cl", "Zr", "Zr", "N", "N", "Cl", "Cl", "Zr", "Zr", "N", "N", "Cl", "Cl", "Zr", "Zr", "N", "N", "Cl", "Cl", "Zr", "Zr", "N", "N", "Cl", "Cl", "Zr", "Zr", "N", "N", "Cl", "Cl", "Zr", "Zr", "N", "N", "Cl", "Cl", "Sb", "Sb", "Sb", "Sb", "Sb", "Sb", "Sb", "Sb", "Sb", "Sb", "Sb", "Sb", "Sb", "Sb", "Sb", "Sb", "Sb", "Sb", "Sb", "Sb", "Sb", "Sb", "Sb", "Sb", "Sb", "Sb", "Sb", "Sb", "Sb", "Sb", "Sb", "Sb", "Sb", "Sb", "Sb", "Sb", "Sb", "Sb", "Sb", "Sb", "Sb", "Sb", "Sb", "Sb", "Sb", "Sb", "Sb", "Sb", "Sb", "Sb", "Sb", "Sb", "Sb", "Sb", "Sb", "Sb"], "positions_A": [[-18.442, 2.226, 23.998], [-16.64, 3.266, 21.386], [-18.441, 2.226, 21.826], [-16.64, 3.266, 23.546], [-18.442, 4.307, 25.803], [-18.429, 4.308, 19.567], [-20.245, 5.347, 23.997], [-18.442, 6.387, 21.385], [-20.244, 5.347, 21.823], [-18.443, 6.387, 23.545], [-20.245, 7.427, 25.802], [-20.254, 7.424, 19.559], [-22.046, 8.467, 23.997], [-20.244, 9.508, 21.384], [-22.047, 8.468, 21.823], [-20.244, 9.507, 23.545], [-22.045, 10.548, 25.803], [-22.042, 10.561, 19.564], [-14.838, 2.226, 23.997], [-13.037, 3.266, 21.383], [-14.839, 2.226, 21.822], [-13.037, 3.266, 23.544], [-14.838, 4.306, 25.802], [-14.84, 4.315, 19.558], [-16.64, 5.347, 23.999], [-14.839, 6.388, 21.386], [-16.64, 5.348, 21.827], [-14.838, 6.388, 23.547], [-16.641, 7.428, 25.802], [-16.633, 7.424, 19.555], [-18.442, 8.468, 23.997], [-16.641, 9.508, 21.382], [-18.442, 8.466, 21.823], [-16.641, 9.508, 23.544], [-18.442, 10.548, 25.802], [-18.45, 10.539, 19.558], [-11.235, 2.226, 23.997], [-9.433, 3.266, 21.383], [-11.235, 2.225, 21.823], [-9.434, 3.266, 23.545], [-11.235, 4.306, 25.802], [-11.244, 4.298, 19.56], [-13.037, 5.346, 23.998], [-11.234, 6.387, 21.386], [-13.037, 5.347, 21.824], [-11.234, 6.387, 23.546], [-13.036, 7.427, 25.803], [-13.028, 7.437, 19.569], [-14.839, 8.468, 23.998], [-13.036, 9.508, 21.387], [-14.839, 8.469, 21.824], [-13.037, 9.508, 23.546], [-14.839, 10.548, 25.802], [-14.846, 10.549, 19.556], [-7.632, 2.226, 23.998], [-5.829, 3.267, 21.387], [-7.631, 2.227, 21.826], [-5.829, 3.267, 23.546], [-7.632, 4.307, 25.802], [-7.632, 4.307, 19.553], [-9.433, 5.346, 23.997], [-7.632, 6.387, 21.382], [-9.433, 5.346, 21.822], [-7.632, 6.387, 23.544], [-9.433, 7.427, 25.802], [-9.438, 7.425, 19.556], [-11.234, 8.468, 23.999], [-9.433, 9.508, 21.386], [-11.234, 8.468, 21.827], [-9.433, 9.509, 23.546], [-11.236, 10.549, 25.803], [-11.222, 10.544, 19.561], [0.164, -0.058, 15.975], [-4.218, 1.277, 15.974], [-8.59, 2.616, 15.975], [-12.966, 3.953, 15.975], [-2.931, 5.29, 15.974], [-7.3, 6.629, 15.975], [-11.684, 7.964, 15.974], [-8.496, 9.208, 16.232], [-11.068, 1.187, 16.232], [-1.025, 2.524, 16.235], [-5.411, 3.859, 16.23], [-9.773, 5.202, 16.236], [-14.163, 6.532, 16.229], [-4.112, 7.877, 16.235], [-4.441, 7.966, 13.338], [-8.817, 9.304, 13.338], [-11.391, 1.279, 13.338], [-1.352, 2.616, 13.338], [-5.728, 3.954, 13.338], [-10.104, 5.291, 13.338], [-14.48, 6.629, 13.338], [-11.343, 7.873, 13.08], [-15.719, 9.21, 13.08], [-3.878, 1.185, 13.08], [-8.254, 2.523, 13.08], [-12.63, 3.86, 13.08], [-2.591, 5.198, 13.08], [-6.967, 6.535, 13.08], [-7.08, 6.57, 9.758], [-11.456, 7.908, 9.758], [-15.832, 9.245, 9.758], [-3.991, 1.22, 9.758], [-8.367, 2.558, 9.758], [-12.743, 3.895, 9.758], [-2.704, 5.232, 9.758], [-13.982, 6.477, 10.002], [-3.943, 7.814, 10.002], [-8.319, 9.152, 10.002], [-10.893, 1.127, 10.002], [-0.855, 2.464, 10.002], [-5.23, 3.802, 10.002], [-9.606, 5.139, 10.002], [-9.719, 5.174, 7.126], [-14.095, 6.511, 7.126], [-4.056, 7.849, 7.126], [-8.432, 9.186, 7.126], [-11.006, 1.161, 7.126], [-0.968, 2.499, 7.126], [-5.344, 3.836, 7.126], [-2.207, 5.08, 6.828], [-6.583, 6.418, 6.828], [-10.958, 7.755, 6.828], [-15.334, 9.093, 6.828], [-3.494, 1.068, 6.828], [-7.87, 2.405, 6.828], [-12.245, 3.743, 6.828]]}}, {"contact_thickness": "10 planes", "contact_strains": [0.0111, -0.0275], "area_A2": 134.96, "weight": 0.5, "values": {"electron_barrier_eV": 0.21, "hole_barrier_eV": 2.671, "work_function_of_slab_underside_eV": 4.274, "vacuum_level_change_on_adding_sheet_eV": 0.478, "rigid_work_of_separation_J_per_m2": 0.285, "spacing_between_outer_planes_A": 3.43}, "largest_force_eV_per_A": 0.026, "structure_from_learned_potential": {"cell_A": [[-1.802, 9.363, 0.0], [-14.415, 0.0, 0.0], [0.0, 0.0, 35.938]], "symbols": ["Zr", "Zr", "N", "N", "Cl", "Cl", "Zr", "Zr", "N", "N", "Cl", "Cl", "Zr", "Zr", "N", "N", "Cl", "Cl", "Zr", "Zr", "N", "N", "Cl", "Cl", "Zr", "Zr", "N", "N", "Cl", "Cl", "Zr", "Zr", "N", "N", "Cl", "Cl", "Zr", "Zr", "N", "N", "Cl", "Cl", "Zr", "Zr", "N", "N", "Cl", "Cl", "Zr", "Zr", "N", "N", "Cl", "Cl", "Zr", "Zr", "N", "N", "Cl", "Cl", "Zr", "Zr", "N", "N", "Cl", "Cl", "Zr", "Zr", "N", "N", "Cl", "Cl", "Sb", "Sb", "Sb", "Sb", "Sb", "Sb", "Sb", "Sb", "Sb", "Sb", "Sb", "Sb", "Sb", "Sb", "Sb", "Sb", "Sb", "Sb", "Sb", "Sb", "Sb", "Sb", "Sb", "Sb", "Sb", "Sb", "Sb", "Sb", "Sb", "Sb", "Sb", "Sb", "Sb", "Sb", "Sb", "Sb", "Sb", "Sb", "Sb", "Sb", "Sb", "Sb", "Sb", "Sb", "Sb", "Sb", "Sb", "Sb", "Sb", "Sb", "Sb", "Sb", "Sb", "Sb", "Sb", "Sb", "Sb", "Sb", "Sb", "Sb", "Sb", "Sb", "Sb", "Sb", "Sb", "Sb", "Sb", "Sb", "Sb", "Sb"], "positions_A": [[-21.019, 6.649, 27.137], [-19.22, 7.689, 24.525], [-21.021, 6.648, 24.956], [-19.218, 7.689, 26.678], [-21.023, 8.73, 28.937], [-21.016, 8.728, 22.682], [-22.82, 9.771, 27.136], [-21.02, 10.812, 24.522], [-22.82, 9.769, 24.956], [-21.019, 10.811, 26.677], [-22.824, 11.85, 28.937], [-22.821, 11.844, 22.681], [-24.623, 12.891, 27.136], [-22.822, 13.93, 24.523], [-24.623, 12.888, 24.955], [-22.822, 13.93, 26.677], [-24.626, 14.971, 28.937], [-24.626, 14.965, 22.691], [-17.416, 6.649, 27.136], [-15.614, 7.688, 24.524], [-17.416, 6.648, 24.954], [-15.614, 7.688, 26.678], [-17.419, 8.728, 28.937], [-17.419, 8.73, 22.692], [-19.218, 9.771, 27.136], [-17.417, 10.81, 24.525], [-19.218, 9.771, 24.955], [-17.416, 10.809, 26.678], [-19.221, 11.85, 28.937], [-19.218, 11.859, 22.681], [-21.018, 12.892, 27.136], [-19.218, 13.93, 24.522], [-21.02, 12.892, 24.954], [-19.217, 13.93, 26.677], [-21.022, 14.97, 28.937], [-21.027, 14.977, 22.681], [-13.811, 6.65, 27.137], [-12.011, 7.69, 24.523], [-13.811, 6.649, 24.956], [-12.01, 7.69, 26.678], [-13.815, 8.729, 28.938], [-13.816, 8.729, 22.681], [-15.614, 9.77, 27.137], [-13.815, 10.81, 24.524], [-15.614, 9.768, 24.957], [-13.813, 10.81, 26.678], [-15.617, 11.85, 28.938], [-15.612, 11.844, 22.686], [-17.416, 12.892, 27.137], [-15.615, 13.932, 24.524], [-17.415, 12.889, 24.956], [-15.614, 13.931, 26.678], [-17.419, 14.971, 28.937], [-17.414, 14.966, 22.686], [-10.208, 6.65, 27.137], [-8.408, 7.69, 24.524], [-10.208, 6.649, 24.956], [-8.407, 7.689, 26.678], [-10.211, 8.729, 28.937], [-10.21, 8.733, 22.688], [-12.01, 9.771, 27.136], [-10.208, 10.809, 24.523], [-12.011, 9.771, 24.954], [-10.208, 10.808, 26.677], [-12.012, 11.849, 28.937], [-12.017, 11.858, 22.686], [-13.812, 12.892, 27.137], [-12.012, 13.931, 24.526], [-13.814, 12.891, 24.956], [-12.01, 13.93, 26.678], [-13.815, 14.971, 28.938], [-13.811, 14.976, 22.682], [0.174, -0.062, 19.289], [-4.204, 1.27, 19.291], [-8.579, 2.609, 19.289], [-12.952, 3.948, 19.291], [-2.917, 5.281, 19.29], [-7.287, 6.624, 19.29], [-11.67, 7.956, 19.289], [-8.503, 9.226, 19.245], [-11.078, 1.194, 19.24], [-1.039, 2.54, 19.241], [-5.412, 3.87, 19.244], [-9.79, 5.21, 19.238], [-14.165, 6.548, 19.246], [-4.13, 7.884, 19.238], [-4.441, 7.966, 16.324], [-8.817, 9.304, 16.324], [-11.391, 1.279, 16.324], [-1.352, 2.616, 16.324], [-5.728, 3.954, 16.324], [-10.104, 5.291, 16.324], [-14.48, 6.629, 16.324], [-11.343, 7.873, 16.345], [-15.719, 9.21, 16.345], [-3.878, 1.185, 16.345], [-8.254, 2.523, 16.345], [-12.63, 3.86, 16.345], [-2.591, 5.198, 16.345], [-6.967, 6.535, 16.345], [-7.08, 6.57, 13.183], [-11.456, 7.908, 13.183], [-15.832, 9.245, 13.183], [-3.991, 1.22, 13.183], [-8.367, 2.558, 13.183], [-12.743, 3.895, 13.183], [-2.704, 5.232, 13.183], [-13.982, 6.477, 13.118], [-3.943, 7.814, 13.118], [-8.319, 9.152, 13.118], [-10.893, 1.127, 13.118], [-0.855, 2.464, 13.118], [-5.23, 3.802, 13.118], [-9.606, 5.139, 13.118], [-9.719, 5.174, 9.981], [-14.095, 6.511, 9.981], [-4.056, 7.849, 9.981], [-8.432, 9.186, 9.981], [-11.006, 1.161, 9.981], [-0.968, 2.499, 9.981], [-5.344, 3.836, 9.981], [-2.207, 5.08, 9.998], [-6.583, 6.418, 9.998], [-10.958, 7.755, 9.998], [-15.334, 9.093, 9.998], [-3.494, 1.068, 9.998], [-7.87, 2.405, 9.998], [-12.245, 3.743, 9.998], [-12.358, 3.777, 7.07], [-2.32, 5.115, 7.07], [-6.696, 6.452, 7.07], [-11.072, 7.79, 7.07], [-15.447, 9.128, 7.07], [-3.607, 1.102, 7.07], [-7.983, 2.44, 7.07], [-4.846, 3.684, 7.0], [-9.222, 5.022, 7.0], [-13.598, 6.359, 7.0], [-3.559, 7.697, 7.0], [-7.935, 9.034, 7.0], [-10.509, 1.009, 7.0], [-0.47, 2.347, 7.0]]}, "structure_after_dft": {"cell_A": [[-1.802, 9.363, 0.0], [-14.415, 0.0, 0.0], [0.0, 0.0, 35.938]], "symbols": ["Zr", "Zr", "N", "N", "Cl", "Cl", "Zr", "Zr", "N", "N", "Cl", "Cl", "Zr", "Zr", "N", "N", "Cl", "Cl", "Zr", "Zr", "N", "N", "Cl", "Cl", "Zr", "Zr", "N", "N", "Cl", "Cl", "Zr", "Zr", "N", "N", "Cl", "Cl", "Zr", "Zr", "N", "N", "Cl", "Cl", "Zr", "Zr", "N", "N", "Cl", "Cl", "Zr", "Zr", "N", "N", "Cl", "Cl", "Zr", "Zr", "N", "N", "Cl", "Cl", "Zr", "Zr", "N", "N", "Cl", "Cl", "Zr", "Zr", "N", "N", "Cl", "Cl", "Sb", "Sb", "Sb", "Sb", "Sb", "Sb", "Sb", "Sb", "Sb", "Sb", "Sb", "Sb", "Sb", "Sb", "Sb", "Sb", "Sb", "Sb", "Sb", "Sb", "Sb", "Sb", "Sb", "Sb", "Sb", "Sb", "Sb", "Sb", "Sb", "Sb", "Sb", "Sb", "Sb", "Sb", "Sb", "Sb", "Sb", "Sb", "Sb", "Sb", "Sb", "Sb", "Sb", "Sb", "Sb", "Sb", "Sb", "Sb", "Sb", "Sb", "Sb", "Sb", "Sb", "Sb", "Sb", "Sb", "Sb", "Sb", "Sb", "Sb", "Sb", "Sb", "Sb", "Sb", "Sb", "Sb", "Sb", "Sb", "Sb", "Sb"], "positions_A": [[-21.02, 6.648, 27.128], [-19.219, 7.689, 24.515], [-21.02, 6.648, 24.956], [-19.219, 7.689, 26.675], [-21.02, 8.729, 28.932], [-21.016, 8.726, 22.688], [-22.822, 9.769, 27.127], [-21.02, 10.81, 24.512], [-22.82, 9.769, 24.955], [-21.02, 10.81, 26.674], [-22.822, 11.85, 28.931], [-22.821, 11.844, 22.687], [-24.624, 12.889, 27.127], [-22.822, 13.93, 24.514], [-24.623, 12.888, 24.955], [-22.822, 13.93, 26.675], [-24.624, 14.97, 28.932], [-24.624, 14.966, 22.7], [-17.417, 6.648, 27.127], [-15.614, 7.688, 24.514], [-17.417, 6.648, 24.954], [-15.615, 7.688, 26.675], [-17.416, 8.729, 28.932], [-17.42, 8.731, 22.7], [-19.219, 9.77, 27.127], [-17.416, 10.81, 24.516], [-19.22, 9.77, 24.955], [-17.417, 10.81, 26.676], [-19.218, 11.85, 28.932], [-19.216, 11.856, 22.69], [-21.02, 12.89, 27.127], [-19.218, 13.931, 24.513], [-21.02, 12.891, 24.953], [-19.219, 13.93, 26.674], [-21.02, 14.97, 28.931], [-21.026, 14.976, 22.688], [-13.813, 6.648, 27.127], [-12.011, 7.689, 24.512], [-13.812, 6.649, 24.954], [-12.011, 7.689, 26.674], [-13.813, 8.729, 28.931], [-13.815, 8.728, 22.686], [-15.615, 9.768, 27.128], [-13.813, 10.809, 24.515], [-15.614, 9.768, 24.956], [-13.813, 10.809, 26.675], [-15.615, 11.85, 28.932], [-15.612, 11.843, 22.695], [-17.417, 12.891, 27.128], [-15.614, 13.931, 24.514], [-17.416, 12.891, 24.955], [-15.615, 13.931, 26.675], [-17.417, 14.971, 28.932], [-17.414, 14.968, 22.691], [-10.21, 6.649, 27.128], [-8.407, 7.689, 24.515], [-10.21, 6.649, 24.955], [-8.408, 7.689, 26.676], [-10.209, 8.729, 28.932], [-10.207, 8.731, 22.692], [-12.011, 9.769, 27.127], [-10.208, 10.809, 24.514], [-12.012, 9.769, 24.953], [-10.209, 10.808, 26.674], [-12.011, 11.849, 28.931], [-12.016, 11.856, 22.696], [-13.814, 12.89, 27.128], [-12.012, 13.931, 24.516], [-13.814, 12.891, 24.956], [-12.011, 13.93, 26.676], [-13.813, 14.971, 28.932], [-13.81, 14.974, 22.688], [0.164, -0.062, 19.26], [-4.215, 1.273, 19.264], [-8.589, 2.611, 19.26], [-12.965, 3.95, 19.262], [-2.929, 5.285, 19.263], [-7.3, 6.626, 19.261], [-11.681, 7.96, 19.264], [-8.487, 9.207, 19.208], [-11.062, 1.179, 19.205], [-1.023, 2.52, 19.205], [-5.399, 3.855, 19.207], [-9.775, 5.193, 19.203], [-14.15, 6.53, 19.208], [-4.113, 7.866, 19.204], [-4.441, 7.966, 16.302], [-8.817, 9.304, 16.302], [-11.391, 1.279, 16.302], [-1.352, 2.616, 16.302], [-5.728, 3.954, 16.302], [-10.104, 5.291, 16.302], [-14.48, 6.629, 16.302], [-11.343, 7.873, 16.327], [-15.719, 9.21, 16.327], [-3.878, 1.185, 16.327], [-8.254, 2.523, 16.327], [-12.63, 3.86, 16.327], [-2.591, 5.198, 16.327], [-6.967, 6.535, 16.327], [-7.08, 6.57, 13.198], [-11.456, 7.908, 13.198], [-15.832, 9.245, 13.198], [-3.991, 1.22, 13.198], [-8.367, 2.558, 13.198], [-12.743, 3.895, 13.198], [-2.704, 5.232, 13.198], [-13.982, 6.477, 13.103], [-3.943, 7.814, 13.103], [-8.319, 9.152, 13.103], [-10.893, 1.127, 13.103], [-0.855, 2.464, 13.103], [-5.23, 3.802, 13.103], [-9.606, 5.139, 13.103], [-9.719, 5.174, 9.988], [-14.095, 6.511, 9.988], [-4.056, 7.849, 9.988], [-8.432, 9.186, 9.988], [-11.006, 1.161, 9.988], [-0.968, 2.499, 9.988], [-5.344, 3.836, 9.988], [-2.207, 5.08, 10.028], [-6.583, 6.418, 10.028], [-10.958, 7.755, 10.028], [-15.334, 9.093, 10.028], [-3.494, 1.068, 10.028], [-7.87, 2.405, 10.028], [-12.245, 3.743, 10.028], [-12.358, 3.777, 7.124], [-2.32, 5.115, 7.124], [-6.696, 6.452, 7.124], [-11.072, 7.79, 7.124], [-15.447, 9.128, 7.124], [-3.607, 1.102, 7.124], [-7.983, 2.44, 7.124], [-4.846, 3.684, 7.027], [-9.222, 5.022, 7.027], [-13.598, 6.359, 7.027], [-3.559, 7.697, 7.027], [-7.935, 9.034, 7.027], [-10.509, 1.009, 7.027], [-0.47, 2.347, 7.027]]}}], "notes_on_the_results": {"notes": ["in the first cell, the slab no longer has its crystal's structure, since two of its planes that were built 0.21 Å apart have changed places, and lie 0.26 Å apart", "in the second cell, the slab no longer has its crystal's structure, since two of its planes that were built 0.21 Å apart are now nearly level (0.04 Å apart)", "in the slab's own method the sheet's conduction edge lies at −0.05 eV from the Fermi level, so with 0.1 eV of smearing electrons enter that band and hold the Fermi level there; the electron barrier uses HSE06's edge with its spin–orbit shift, which lies at +0.26 eV from that one"]}, "run_times": ["starting structure from the learned potential PET-MAD, 2 runs (128 to 142 atoms): 72 to 110 s each on 16 vCPUs (AMD EPYC).", "r²SCAN+rVV10 relaxation in our DFT code, 2 runs (128 to 142 atoms): 571 to 1,604 s each on 60 vCPUs (Intel Xeon).", "r²SCAN+rVV10 single point in our DFT code, 2 runs (128 to 142 atoms): 168 to 235 s each on 60 vCPUs (Intel Xeon).", "r²SCAN+rVV10 single points on the whole and its two parts in our DFT code, 2 runs (128 to 142 atoms): 288 to 351 s each on 60 vCPUs (AMD EPYC, Intel Xeon).", "single point in r²SCAN+rVV10, in our DFT code, 2 runs (56 to 70 atoms): 53 to 68 s each on 16 vCPUs (AMD EPYC)."]}